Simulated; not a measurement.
{"what": "Modifying a surface, as before an etch: added Br, on bare Au(100)", "coverage": "12 Br atoms in the cell, which is 8.9 per nm², or 3/4 for each (1×1) cell of the unreconstructed face", "series": "The coverage changes, through 1, 4, 8, 12, 16 and 24 in the cell.", "method": "Plane-wave PAW DFT in our DFT code, with a smooth cutoff centred on 570 eV, a Γ-centred 3×3 mesh, a dipole correction, and Gaussian smearing of 0.2 eV, extrapolated to zero. Slabs and gases were relaxed in r²SCAN+rVV10. RPBE and rev-vdW-DF2 are single points on the r²SCAN+rVV10 structures and lattice, and of those only rev-vdW-DF2 has dispersion. The cell keeps the untreated lattice, so a modified layer can be strained. Energies have no zero-point, thermal or spin–orbit terms, and none is a barrier. Each slab's energy had a search for lower electronic states, spin-polarised ones included. Each gas is the lowest of a few shapes, in each functional's own lowest spin, which needn't be the measured ground state.", "starting_surface": "Au₈₀, over 134.5 Å². The slab was cut from the bulk crystal, with 5 atomic layers. The lowest 2 are held at the bulk's places. It lacks any reconstruction that needs a larger cell or another number of atoms, which the real clean face can have.", "search": "Basin hopping with short anneals, on the learned potentials PET-MAD-XS and PET-MAD-S (1.6), which have no spin, tried 19,239 structures, with the added atoms on the surface, in its bonds and beneath it. From the lowest, 400 more were tried on another learned potential. The lowest structures on like materials, at a lower coverage (repeated at other sites) and with other added elements were also tried here, first on a learned potential. The surface's own atoms could move, but none was added or lost. A structure didn't count if a molecule had come off, if two like added atoms had bonded, if one lay among the held atoms, or if it stood over 6 Å above the starting top. DFT calculated 21 of them and relaxed 10, with PET-MAD-S choosing the optimiser's steps. DFT ranked them without spin, apart from the few that had a search for lower states. The lowest in this cell needn't be the real surface's form, nor one that it can reach.", "known_errors": "This kind's check against measurements passed for structures, and missed for energies and levels. In r²SCAN+rVV10, 25 bond lengths of adatoms on metals, Si and Ge were off by a mean 1.3% (0.03 Å), and the commonest site was right in all 30 layers, though for I on Ni(100) the lowest structure was a rebuilt one, and not the measured overlayer. It overbound H, O, Cl and I on metals by a mean 12% of the bond to the free atom (0.41 eV in 14 cases, against a mark of 8%), and by 28% in the four with a halogen. On those 14, rev-vdW-DF2 erred by 12% and RPBE by 5%. They take the lowest calculated coverage, which can be below the measured one. In r²SCAN+rVV10, eight changes of a work function, ionisation energy or electron affinity were off by a mean 38% (0.51 eV, against a mark of 25%), and 11 of 12 measured signs were right. The largest error was 87% (2.6 eV), for O on diamond, where the search found a rebuilt layer that the real surface needn't have. Against nine measured enthalpies of reactions among main-group gases, the bare electronic energies were off by a mean 2% (0.16 eV) in r²SCAN+rVV10, 8% in RPBE, 5% in rev-vdW-DF2 and 2% in HSE06. Against four of tungsten's fluorides, which also lack spin–orbit coupling, r²SCAN+rVV10 overbound by a mean 7% (0.9 eV). Removal energies haven't been checked against measurements, and aren't etch rates. They can jump by several eV between coverages, with how well the hole heals. Of about 1,600 whose remaining atoms another calculation also reached, a fifth were over 10% lower with the rest in its lowest known form. RPBE's removal energies can be far below the others'. In one test each on Si, TiN and HfO₂, relaxing the slabs in RPBE at its own volume raised them by 1, 5 and 19% (up to 0.65 eV), which closed under a fifth of that difference. A second search, twice as hard and from another seed, ended over 0.05 eV a cell above or below the first in 3 of 78 plain overlayers, and in 33 of 76 rebuilt layers. Those 33 differed by a median 3% of the mean reaction energy (0.04 eV), and four by over 10%. On the same structures and one k-point, VASP differed from our DFT code by a mean 0.7% in both 173 reaction energies (0.01 eV) and 100 removal energies (0.03 eV). Lower structures can still have been missed. A rebuilt layer's shift of levels depends on the structure that its search ended in, which all the methods share. In 76 such layers a second search moved it by a mean 22% (0.24 eV) in r²SCAN+rVV10, and by up to 2 eV, with a change of sign. It moved 78 plain overlayers' shifts by a mean 4%, and seven of those by 0.05 to 0.5 eV.", "lowest_structure_in_r²SCAN+rVV10": "Back bonds broken in the cell: 14. Added atoms that lie beneath a neighbour: 2. Atoms other than H, N, O, S and halogens that lie over 1.2 Å from the starting places that they best match: 2 Au (up to 4.0 Å; 2 lifted by over 1.5 Å, and at most 3.7).", "reaction_energies_eV (negative is downhill)": [{"reaction": "1/2 Br₂(g) → Br(surface)", "mean_from_the_starting_surface": {"r²SCAN+rVV10": -1.12, "RPBE": -0.46, "rev-vdW-DF2": -0.92}, "methods_on_its_sign": "they agree", "mean_from_8_to_12_in_the_cell": {"r²SCAN+rVV10": -0.38, "RPBE": 0.02, "rev-vdW-DF2": -0.3}}, {"reaction": "Br(g) → Br(surface)", "mean_from_the_starting_surface": {"r²SCAN+rVV10": -2.28, "RPBE": -1.58, "rev-vdW-DF2": -2.16}, "methods_on_its_sign": "they agree"}, {"reaction": "HBr(g) → Br(surface) + 1/2 H₂(g)", "mean_from_the_starting_surface": {"r²SCAN+rVV10": -0.59, "RPBE": 0.01, "rev-vdW-DF2": -0.48}, "methods_on_its_sign": "too near zero to tell"}], "taking_off_an_atom": {"about": "The energy to take one atom of the surface into the gas, alone or with ligands from within 5 Å. PET-MAD-S ranked up to 12 unlike atoms that have enough within that reach, mostly with only their own and the nearest others, and DFT relaxed what the easiest of those left behind. That had no further search, so each value is an upper bound on its reaction's energy in this cell. A lone atom was taken from a modified site. Bonds and moves are net changes, since a like atom can drop into the hole. Only these products were tried.", "from_this_surface": [{"leaves_as": "AuBr₂(g)", "its_unpaired_electrons_in_r²SCAN+rVV10": 1, "energy_eV": {"r²SCAN+rVV10": 1.97, "RPBE": 0.61, "rev-vdW-DF2": 1.64}, "methods_on_the_sign": "they agree", "bonds_cut": {"Au–Br": 2}, "net_bonds_gained_by_the_rest": {"Au–Br": 1}, "its_ligands": "It had 2 of its 2 ligands already.", "atoms_tried": 12, "largest_move_of_the_rest_Å": 0.74}, {"leaves_as": "AuBr(g)", "its_unpaired_electrons_in_r²SCAN+rVV10": 0, "energy_eV": {"r²SCAN+rVV10": 2.89, "RPBE": 0.83, "rev-vdW-DF2": 2.43}, "methods_on_the_sign": "they agree", "bonds_cut": {"Au–Au": 7, "Au–Br": 1}, "net_bonds_gained_by_the_rest": {"Au–Au": 1, "Au–Br": -1}, "its_ligands": "It had 1 of its 1 ligand already.", "atoms_tried": 12, "largest_move_of_the_rest_Å": 1.63}, {"leaves_as": "AuBr₃(g)", "its_unpaired_electrons_in_r²SCAN+rVV10": 0, "energy_eV": {"r²SCAN+rVV10": 2.4, "RPBE": 0.41, "rev-vdW-DF2": 2.03}, "methods_on_the_sign": "they agree", "bonds_cut": {"Au–Br": 2}, "net_bonds_gained_by_the_rest": {"Au–Br": -1}, "its_ligands": "It had 3 of its 3 ligands already.", "atoms_tried": 12, "largest_move_of_the_rest_Å": 1.84}], "from_the_starting_surface": [{"leaves_as": "Au(g)", "its_unpaired_electrons_in_r²SCAN+rVV10": 1, "energy_eV": {"r²SCAN+rVV10": 4.23, "RPBE": 2.85, "rev-vdW-DF2": 3.81}, "methods_on_the_sign": "they agree", "bonds_cut": {"Au–Au": 8}, "atoms_tried": 1, "largest_move_of_the_rest_Å": 0.12}]}, "the_modified_layer": {"about": "All in r²SCAN+rVV10, as means over each group. For the surface's own atoms, two numbers are the values before and after the modification. Bonds are judged by distance. A back bond joins two of the starting surface's atoms, other than H and terminal groups, and counts as broken once it's 25% longer or another atom has gone into it. ICOHP (more negative for a stronger covalent bond, and not a bond energy) and the bond order ICOBI come from our DFT code's own, still provisional projection, and compare only between bonds of the same elements. Bader's charges are left out where their basins are in doubt. Löwdin's depend on the projection, and show only trends.", "added_atoms": [{"atoms": "7 Br, bonded to 2 Au", "height_over_those_Å": 1.85, "Bader_charge_e": -0.25, "Löwdin_charge_e": -0.33, "Br–Au": {"length_Å": 2.585, "range_Å": [2.44, 2.81], "ICOHP_eV": -1.66, "ICOBI": 0.3}}, {"atoms": "2 Br, bonded to 2 Au, with at least one of those over 0.6 Å above it", "height_over_those_Å": 0.68, "Bader_charge_e": -0.2, "Löwdin_charge_e": -0.27, "Br–Au": {"length_Å": 2.546, "range_Å": [2.46, 2.61], "ICOHP_eV": -1.81, "ICOBI": 0.31}}, {"atoms": "2 Br, bonded to 1 Au", "height_over_those_Å": 1.24, "Bader_charge_e": -0.23, "Löwdin_charge_e": -0.29, "Br–Au": {"length_Å": 2.432, "ICOHP_eV": -2.58, "ICOBI": 0.49}}, {"atoms": "1 Br, bonded to 3 Au", "height_over_those_Å": 1.58, "Bader_charge_e": -0.3, "Löwdin_charge_e": -0.41, "Br–Au": {"length_Å": 2.85, "range_Å": [2.7, 3.08], "ICOHP_eV": -0.72, "ICOBI": 0.12}}], "lowest_and_highest_added_atom_over_the_starting_top_Å": [0.21, 4.93], "mean_distance_to_the_nearest_like_added_atom_Å": {"Br": 3.58}, "the_surface's_atoms": [{"atoms": "13 Au, bonded to 1 Br of the added atoms", "rise_Å": -0.01, "Bader_charge_e": [-0.03, 0.1], "change_of_Löwdin_charge_e": 0.19, "back_bonds_an_atom": {"before": 8.6, "kept": 8.0, "broken": 0.6}, "kept_back_bonds": {"to": "Au", "length_Å": [2.892, 2.89], "ICOHP_eV": [-0.69, -0.69], "ICOBI": [0.11, 0.105]}}, {"atoms": "2 Au, bonded to 2 Br of the added atoms", "rise_Å": 0.06, "Bader_charge_e": [-0.04, 0.14], "change_of_Löwdin_charge_e": 0.24, "back_bonds_an_atom": {"before": 8.0, "kept": 7.5, "broken": 0.5}, "kept_back_bonds": {"to": "Au", "length_Å": [2.89, 2.902], "ICOHP_eV": [-0.7, -0.67], "ICOBI": [0.114, 0.106]}}, {"atoms": "1 lifted Au, bonded to 2 Br of the added atoms", "rise_Å": 2.37, "Bader_charge_e": [-0.05, 0.3], "change_of_Löwdin_charge_e": 0.4, "back_bonds_an_atom": {"before": 8.0, "kept": 1.0, "broken": 7.0}, "kept_back_bonds": {"to": "Au", "length_Å": [2.901, 2.703], "ICOHP_eV": [-0.83, -1.17], "ICOBI": [0.142, 0.223]}}, {"atoms": "1 lifted Au, bonded to 4 Br of the added atoms", "rise_Å": 3.68, "Bader_charge_e": [-0.04, 0.54], "change_of_Löwdin_charge_e": 0.76, "back_bonds_an_atom": {"before": 8.0, "kept": 0.0, "broken": 8.0}}], "broken_back_bonds_in_the_cell": 14}, "levels_eV": {"work_function_before_and_after": {"r²SCAN+rVV10": [5.12, 6.18], "RPBE": [4.85, 5.87], "rev-vdW-DF2": [5.31, 6.14]}, "its_change": {"r²SCAN+rVV10": 1.06, "RPBE": 1.02, "rev-vdW-DF2": 0.83}}, "other_structures": {"others_that_r²SCAN+rVV10_relaxed_to_within_0.01_to_0.2_eV_a_cell": 3, "some_with_other_sites_or_bonds (which needn't be the next lowest)": [{"r²SCAN+rVV10_energy_above_this_one_eV_a_cell": 0.22, "added_atoms": "8 Br bonded to 2 Au; 2 Br bonded to 1 Au; 2 Br bonded to 2 Au, with at least one of those over 0.6 Å above it. Broken bonds of the surface's own: 8."}, {"r²SCAN+rVV10_energy_above_this_one_eV_a_cell": 1.53, "added_atoms": "8 Br bonded to 2 Au; 4 Br bonded to 4 Au. Broken bonds of the surface's own: 0."}]}, "structure": {"about": "Relaxed in r²SCAN+rVV10, in Cartesian Å, and without its 48 deepest atoms.", "cell": [[11.597, 0.0, 0.0], [0.0, 11.597, 0.0], [0.0, 0.0, 28.0]], "added": ["Br 6.93 2.20 15.11", "Br 7.48 10.40 15.10", "Br 9.80 0.80 12.72", "Br 4.59 1.96 12.71", "Br 5.02 9.94 12.71", "Br 8.05 7.85 12.51", "Br 1.09 3.29 12.38", "Br 1.56 11.19 12.35", "Br 4.44 5.84 12.26", "Br 0.14 7.20 12.25", "Br 8.57 4.17 12.17", "Br 7.16 0.35 10.39"], "others": ["Au 6.03 0.33 13.86", "Au 8.92 10.14 12.55", "Au 1.43 1.43 10.29", "Au 4.31 10.20 10.20", "Au 4.45 7.40 10.20", "Au 10.17 1.42 10.20", "Au 10.22 4.32 10.18", "Au 4.29 1.45 10.18", "Au 10.11 7.22 10.17", "Au 4.32 4.27 10.17", "Au 1.63 7.23 10.17", "Au 1.48 4.43 10.16", "Au 10.17 10.07 10.16", "Au 1.43 10.00 10.15", "Au 7.26 7.27 10.12", "Au 7.11 4.30 10.11", "Au 2.86 0.01 8.18", "Au 8.69 2.86 8.18", "Au 11.58 2.84 8.18", "Au 5.83 8.74 8.17", "Au 0.00 11.58 8.17", "Au 2.88 2.88 8.16", "Au 8.70 8.71 8.16", "Au 0.00 5.77 8.15", "Au 8.72 11.58 8.14", "Au 5.82 5.82 8.14", "Au 8.72 5.79 8.14", "Au 2.94 8.70 8.14", "Au 5.78 2.90 8.13", "Au 2.90 5.79 8.13", "Au 5.72 0.00 8.13", "Au 0.01 8.68 8.13"]}, "run_times": ["r²SCAN+rVV10 relaxation of the starting surface in our DFT code, with other functionals' single points (80 atoms): 1,830 s on 16 vCPUs (AMD EPYC).", "r²SCAN+rVV10 relaxations of a gas in our DFT code, with other functionals' single points, 8 runs (1 to 4 atoms): 29 to 1,422 s each on 8 vCPUs (AMD EPYC).", "relaxations with the treatment undone, on the learned potential PET-MAD-S (1.6): 56 s on 32 vCPUs (AMD EPYC 9755).", "r²SCAN+rVV10 relaxations of the surfaces that products leave behind, in our DFT code, with other functionals' single points, 2 runs (79 to 89 atoms): 999 to 3,301 s each on 32 vCPUs (AMD EPYC).", "basin hopping on the learned potentials PET-MAD-XS and PET-MAD-S (1.6), 2 runs (92 atoms): 2,112 to 2,298 s each on 16 vCPUs (AMD EPYC).", "random changes to structures, with no calculation, 2 runs: 6 to 7 s each on 4 vCPUs (AMD EPYC).", "relaxations with a learned potential, and not DFT, 5 runs (92 atoms): 1 to 39 s each on one shared H100.", "r²SCAN+rVV10 relaxations of a coverage's candidates in our DFT code, with other functionals' single points, 2 runs (92 atoms): 1,460 to 3,218 s each on 32 vCPUs (AMD EPYC).", "a look for atoms to remove, on the learned potential PET-MAD-S (1.6): 42 s on 32 vCPUs (AMD EPYC 9755)."]}